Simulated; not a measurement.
{"formula": "NaCrSnSe4", "space_group": "Pm", "property": "refractive index and optical absorption", "method": {"name": "r²SCAN+rVV10 by independent particles, moved to HSE06's gap, without excitons, local fields, phonons or spin–orbit coupling", "program": "dft", "known_error": "We have no test on magnets, and in our tests on 54 other crystals with direct gaps over 1.2 eV, it missed the refractive index measured below the gap by 3% on average."}, "notes": ["In a magnet one shift for all transitions is crude, and those within an ion's own shell, which colour many such crystals, are missing.", "HSE06 can open a false gap in a magnetic chalcogenide, pnictide or intermetallic compound of V, Cr, Fe, Co or Ni that is really a metal, or make a real gap far too wide: in one of our tests three times the measured one.", "The onsets share the error of HSE06's gap. In our tests on 44 magnetic insulators of 3d metals, HSE06 missed the measured gap, mostly an edge of absorption, by 0.7 eV on average, and was usually too wide.", "The remaining notes are on the crystal's structure and ground state.", "Without a U, the gap in r²SCAN+rVV10 of a compound with moments on an open d shell can be several times too narrow.", "r²SCAN+rVV10 can choose the wrong magnetic order, or give one to a crystal that really has none."], "caution": "Some of these results are doubtful; see the notes after them.", "values": {"refractive_index_at_long_wavelengths": 2.81, "electronic_permittivity": 7.9, "refractive_index_at_589_nm": 3.25, "refractive_index_at_589_nm_by_polarisation": {"nearly perpendicular to the ab plane": 2.92, "along b": 3.4, "at 6° from a": 3.42}, "birefringence_at_long_wavelengths": 0.4, "birefringence_at_589_nm": 0.498, "abbe_number": null, "onset_of_direct_absorption_at_1_per_μm_eV": 1.67, "onset_above_band_gap_eV": 0.67, "onset_of_direct_absorption_at_10_per_μm_eV": 2.36, "direct_absorption_at_589_nm_per_μm": 6.1, "efficiency_of_an_ideal_solar_cell_0.5_μm_thick_by_direct_absorption_percent": 15.3}, "structure": {"cell": {"a": 6.49, "b": 3.783, "c": 7.525, "beta": 109.3}, "sites": [["Na", "1a", 0, 0, 0], ["Cr", "1a", 0.1416, 0, 0.5118], ["Sn", "1b", 0.6443, 0.5, 0.5034], ["Se", "1a", 0.5442, 0, 0.7172], ["Se", "1a", 0.7451, 0, 0.2921], ["Se", "1b", 0.0679, 0.5, 0.7137], ["Se", "1b", 0.2156, 0.5, 0.3094]], "relaxed_in": "r²SCAN+rVV10", "starting_structure": "a calculated one, made by putting other elements into a structure from the Materials Project or the Crystallography Open Database and relaxing it with the learned potential PET-OMat"}, "ground_state": {"method": "r²SCAN+rVV10", "program": "dft", "energy_above_hull_meV_per_atom": 8, "magnetic_order": "antiferromagnetic"}, "notes_on_the_results": {"notes": ["Every transition is moved up by 0.38 eV, which makes the least direct gap 1.42 eV, as in HSE06. The band gap in HSE06 is 0.99 eV, and without phonons nothing is absorbed between the two.", "The transition across r²SCAN+rVV10's least direct gap is forbidden or nearly so: its Kane energy 2|p|²/m is under 0.01 eV. The first transition at that point whose mean Kane energy is 1 eV or more lies 2.37 eV higher.", "Some polarisation reaches 1 per μm at 1.65 eV, and at 2.09 eV all of them do, a spread of 0.45 eV. The first polarisation lies along a and the last nearly perpendicular to the ab plane, 84° apart.", "Up to 8 eV, the mean ε₂, smoothed by 0.1 eV, has peaks of 7.6 at 3.1 eV, 8.0 at 3.9 eV and 9.6 at 5.6 eV.", "Light of 589 nm lies above the direct gap, so the index there is the real part of a complex one, which we haven't tested and which can change fast with the wavelength. The mean index rises by 0.2228 from 656 to 486 nm, for an Abbe number of 10.1, which doesn't count, since the crystal absorbs at or near those wavelengths.", "Sunlight (AM1.5G) offers 48.6 mA/cm² above the band gap of 0.99 eV, of which a film 500 nm thick on a mirror, with no reflection at its front, absorbs 24.2 by direct transitions. With only the radiative loss of a perfect absorber with that gap, a film's efficiency would be 15.3%. With so indirect a gap a real film also absorbs with a phonon's help, as silicon does, and could be far more efficient."]}, "run_times": {"this_property": ["HSE06 single point with band energies, 2 runs (14 atoms, 30 k-points, bands at 7 k-points, spin-polarised): 2.0 to 2.3 min each on 16 vCPUs (Intel Xeon).", "PBEsol+U single point, 6 runs (14 atoms, 8 k-points, spin-polarised): 7 to 22 s each on 4 vCPUs (Intel Xeon), summing to 1.7 min.", "PBEsol+U search for the lowest filling of the orbitals (14 atoms, 8 k-points, spin-polarised, light settings): 17 s on 4 vCPUs (Intel Xeon).", "r²SCAN+rVV10 single point with independent-particle optics (14 atoms, 264 k-points, 132-point k-mesh for the optics, 175 bands, k·p interpolation between the k-points, spin-polarised): 3.6 min on 16 vCPUs (Intel Xeon).", "r²SCAN+rVV10 single point with independent-particle optics (14 atoms, 264 k-points, 1 k-point for the optics, 32 empty bands, spin-polarised): 2.4 min on 16 vCPUs (Intel Xeon).", "Together these used 2.9 vCPU-hours."]}}